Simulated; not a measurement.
{"material": "amorphous SiO₂/largely crystalline HfO₂ with an oxide layer of 50% Mg and 50% Tm, at 3.6×10¹⁴ cations/cm²", "family": "thinner and thicker dipole layers between amorphous silica and largely crystalline hafnia", "design": {"dopant": "Mg", "codopant": "Tm", "share": 50, "cations": 4}, "added_cations_1e14_per_cm2": {"Mg": 1.81, "Tm": 1.81}, "method": "Learned potentials made this structure. NEP89 quenched the two films, and PET-MAD relaxed them, and then, with every mass set to 25 u, melted the middle of the stack at 5000 K, held it at 3200 K for 4.5 ps, cooled it to 1400 K in 9 ps and then to 100 K, and relaxed it. r²SCAN in our DFT code at 500 eV (PAW, Γ point, dipole correction) then relaxed it for up to 12 steps, towards 0.12 eV/Å. Atoms tagged 0 stayed where the potentials put them, and those tagged 2 moved as one body. The undoped stacks' and crystalline oxides' values were calculated beforehand in our DFT code, with the same PAW files. A threshold shift is the vacuum step of a blank, which is the same stack with a layer of HfO₂, less this stack's. The learned potential is poor for open 4f shells, so it melted Lu in place of Tm, and only the DFT relaxation tells the two apart. There Tm is trivalent, with its 4f electrons held in the core, so their levels are left out of the gap. The blank's layer has as many cations as this one. What HSE06 adds to the blank is taken from a blank with eight. No cell was tested for whether bonds still join the silica to the hafnia.", "check_against_measurements": "At this dose the method failed its check. With La, Al and Y, mean shifts from the blank were 0.165 V off, where predicting no shift gives 0.166, though the three came out in the measured order. From the stack with no layer, which wasn't the check's zero, they were 0.05 V off. The measured values were interpolated or scaled from other doses, and the other elements and quantities are unchecked at this one. Measured with Mg alone, in other stacks: −0.2 V (Ritzenthaler et al., ICICDT 2015) and −0.5 V (Sato et al., VLSI Symposium 2008), both at unknown doses. No measured shift was compared for Tm.", "limits": "There is no silicon channel, gate metal or fixed charge, and the layer was put at the interface by hand. The potentials have no explicit long-range electrostatics. PET-MAD's energies favour large dipoles more than r²SCAN's do, so it probably exaggerates differences between layers. The slab's free faces can set its gap. The melt's height is fixed by an assumed volume for each oxide, which the added thickness mostly repeats.", "note": "This is one small glass. Its step scatters from glass to glass by 0.6 to 1.2 V, depending on the layer, so only the mean of many is a prediction. A state's shares are as our DFT code divides it among the atoms, and another division would give other shares.", "caution": "Some of these results are doubtful; see the notes after them.", "zero_of_the_shifts": "The blank only adds HfO₂ to HfO₂, which should shift nothing, yet its vacuum step lies 0.21 ± 0.05 V from that of the stack with no layer, for an unknown cause. So the zero of these shifts is unsure by about that much, and those from the blank were mostly more negative than the measured ones.", "threshold_shift_of_all_cells_V": {"mean": -0.26, "standard_error": 0.084, "cells": 127, "mean_from_the_stack_with_no_layer": -0.047}, "r2SCAN": {"vacuum_step_hafnia_less_silica_eV": -1.726, "slab_gap_eV": 4.04, "highest_filled_state_shares": {"Si": 0.04, "O": 0.95, "Hf": 0.0, "Mg": 0.02, "Tm": 0.0}, "lowest_empty_state_shares": {"Si": 0.0, "O": 0.4, "Hf": 0.6, "Mg": 0.0, "Tm": 0.0}, "threshold_shift_V": -0.138, "largest_force_left_eV_per_angstrom": 0.112, "dopants": {"Mg": {"effective_coordination_number": 3.44, "oxygen_bond_angstrom": 1.988, "share_of_its_oxygens_on_Si": 1.0, "share_of_its_oxygens_on_Hf": 0.43}, "Tm": {"effective_coordination_number": 5.06, "oxygen_bond_angstrom": 2.206, "share_of_its_oxygens_on_Si": 0.44, "share_of_its_oxygens_on_Hf": 0.78}}, "Si_O_Si_bridges": 41, "oxygens_on_one_Si": 14, "O_O_bonds": 0}, "structure_from_the_learned_potentials": {"cell_angstrom": [10.5, 10.5, 28.0], "elements": "Si O Si O O O O O O Si O O O O Si Si O Si O Si O O O O Si O Si Si O O Si O O Si Si Si O O O Si O Si O O O Si Si Si Si O O O O O O O O O O O Si Si O O Si O O Si O O O O Hf O O O O O O O O O O O Hf Hf Hf O Hf O O O O O Hf Hf O O Hf O Hf O O O Hf O O O O Hf Hf O O Hf O O O O Hf Hf O O Hf Hf O O Hf O O Hf O O O Hf Hf O O O Hf O Hf O Hf O O Mg Mg O Tm O Tm O O", "tags": "111010101100101011100001100001100000100110101101111001101110001000011100111121222112111212221112212122221211222122212111211211122111122112212222111111111", "positions_angstrom": [[6.142, 9.751, 11.033], [10.177, 0.856, 10.41], [1.453, 7.669, 10.545], [9.895, 1.526, 6.413], [9.314, 4.231, 16.861], [2.95, 8.216, 5.691], [2.81, 10.002, 12.869], [3.954, 6.67, 9.116], [9.291, 2.754, 12.095], [10.478, 1.733, 11.786], [7.539, 0.433, 5.644], [5.524, 9.154, 5.616], [2.567, 7.796, 14.442], [8.316, 4.594, 8.056], [9.811, 5.091, 15.553], [4.426, 3.384, 8.939], [4.194, 2.303, 13.036], [7.19, 4.744, 9.231], [1.413, 2.268, 11.042], [0.412, 2.685, 6.956], [1.203, 8.597, 7.602], [1.874, 0.763, 8.58], [1.94, 2.366, 6.54], [6.009, 6.386, 13.55], [6.918, 5.11, 13.969], [10.326, 4.081, 6.391], [7.068, 9.426, 6.086], [8.041, 10.284, 8.686], [0.317, 2.795, 8.585], [5.33, 8.526, 10.301], [1.773, 4.048, 15.01], [9.375, 7.399, 7.636], [2.1, 6.208, 7.185], [9.219, 7.242, 6.019], [4.06, 9.236, 6.346], [2.875, 1.327, 7.39], [2.224, 2.509, 14.78], [3.12, 4.274, 8.61], [8.546, 5.795, 5.694], [7.828, 3.312, 11.76], [0.395, 1.112, 13.192], [1.636, 7.568, 6.412], [6.562, 9.005, 12.396], [5.764, 4.244, 8.586], [7.042, 6.09, 10.059], [5.112, 2.072, 11.749], [8.265, 1.59, 6.522], [4.062, 8.248, 9.328], [1.925, 8.785, 13.317], [4.574, 2.955, 10.504], [7.464, 10.145, 10.178], [0.289, 7.352, 5.486], [3.415, 0.221, 6.347], [8.173, 5.3, 15.046], [2.672, 8.65, 10.052], [9.588, 9.929, 8.35], [0.266, 4.397, 14.378], [5.154, 0.501, 11.273], [0.627, 9.233, 14.273], [7.849, 1.303, 8.1], [10.303, 8.498, 8.4], [2.657, 5.803, 8.66], [1.626, 6.174, 9.877], [7.112, 9.356, 7.718], [8.732, 4.411, 6.513], [4.313, 8.902, 7.897], [8.168, 8.371, 5.485], [0.88, 1.628, 9.563], [1.396, 7.767, 12.136], [0.032, 8.169, 9.956], [4.19, 2.051, 8.036], [7.878, 3.098, 6.02], [4.52, 9.898, 16.805], [3.267, 4.728, 14.747], [1.192, 5.841, 18.919], [9.997, 1.599, 16.505], [0.84, 4.178, 22.514], [4.364, 0.715, 18.774], [4.342, 4.178, 22.514], [0.841, 9.427, 22.515], [9.593, 1.768, 20.505], [4.502, 8.409, 18.286], [3.302, 2.783, 17.212], [7.842, 9.426, 22.514], [6.362, 1.553, 18.319], [2.373, 4.475, 18.174], [6.248, 7.2, 18.365], [4.343, 9.426, 22.514], [2.646, 7.512, 18.569], [6.092, 9.744, 20.695], [6.09, 1.77, 20.505], [9.593, 9.743, 20.694], [0.556, 0.469, 18.86], [7.424, 5.587, 18.76], [4.387, 2.835, 15.271], [2.591, 8.276, 22.085], [4.338, 6.986, 22.452], [7.635, 4.695, 12.577], [9.593, 3.027, 22.087], [6.011, 4.0, 14.705], [4.342, 5.611, 20.984], [7.844, 4.177, 22.515], [7.844, 6.985, 22.455], [4.343, 1.736, 22.462], [9.516, 9.336, 18.358], [2.592, 4.495, 20.696], [9.864, 9.409, 16.415], [10.288, 6.615, 15.76], [9.593, 4.491, 20.692], [6.092, 3.026, 22.088], [9.593, 8.275, 22.086], [7.857, 8.292, 18.281], [0.842, 6.985, 22.459], [4.343, 0.364, 20.989], [2.586, 7.022, 20.501], [2.69, 6.951, 16.705], [0.843, 1.736, 22.46], [5.934, 6.108, 16.686], [9.932, 0.373, 14.956], [1.018, 8.068, 15.993], [2.594, 1.774, 20.507], [7.674, 3.525, 10.205], [7.244, 4.487, 17.078], [2.592, 3.028, 22.089], [7.826, 2.99, 18.449], [0.864, 8.348, 18.132], [2.418, 1.304, 18.259], [6.093, 4.494, 20.697], [6.093, 7.019, 20.503], [9.722, 2.278, 18.316], [4.005, 5.714, 18.845], [5.819, 2.978, 16.977], [8.23, 0.51, 18.832], [7.843, 0.361, 20.987], [0.842, 5.613, 20.985], [8.135, 0.302, 14.421], [6.66, 2.291, 12.232], [7.842, 1.735, 22.457], [0.844, 0.364, 20.988], [4.678, 0.872, 15.211], [7.844, 5.61, 20.985], [9.595, 7.019, 20.503], [6.092, 8.276, 22.085], [2.593, 9.747, 20.698], [6.352, 0.119, 17.016], [6.505, 6.999, 11.654], [2.459, 1.344, 13.2], [1.396, 4.549, 16.49], [4.337, 6.664, 15.144], [2.535, 10.291, 16.935], [6.216, 10.137, 14.246], [5.194, 8.661, 15.404], [1.106, 2.972, 18.686]]}, "structure_after_r2SCAN": {"cell_angstrom": [10.5, 10.5, 28.0], "elements": "Si O Si O O O O O O Si O O O O Si Si O Si O Si O O O O Si O Si Si O O Si O O Si Si Si O O O Si O Si O O O Si Si Si Si O O O O O O O O O O O Si Si O O Si O O Si O O O O Hf O O O O O O O O O O O Hf Hf Hf O Hf O O O O O Hf Hf O O Hf O Hf O O O Hf O O O O Hf Hf O O Hf O O O O Hf Hf O O Hf Hf O O Hf O O Hf O O O Hf Hf O O O Hf O Hf O Hf O O Mg Mg O Tm O Tm O O", "tags": "111010101100101011100001100001100000100110101101111001101110001000011100111121222112111212221112212122221211222122212111211211122111122112212222111111111", "positions_angstrom": [[6.166, 9.678, 11.004], [10.248, 0.766, 10.395], [1.457, 7.634, 10.52], [9.895, 1.526, 6.413], [9.502, 3.91, 16.861], [2.95, 8.216, 5.691], [3.058, 9.695, 12.9], [3.954, 6.67, 9.116], [9.335, 2.53, 12.127], [10.581, 1.592, 11.789], [7.539, 0.433, 5.644], [5.524, 9.154, 5.616], [2.711, 7.434, 14.387], [8.316, 4.594, 8.056], [10.025, 4.762, 15.557], [4.426, 3.384, 8.939], [4.272, 2.128, 13.021], [7.21, 4.682, 9.249], [1.439, 2.25, 11.024], [0.412, 2.685, 6.956], [1.203, 8.597, 7.602], [1.874, 0.763, 8.58], [1.94, 2.366, 6.54], [6.242, 6.229, 13.599], [7.104, 4.896, 13.969], [10.326, 4.081, 6.391], [7.068, 9.426, 6.086], [8.041, 10.284, 8.686], [0.317, 2.795, 8.585], [5.351, 8.484, 10.262], [1.905, 3.711, 14.968], [9.375, 7.399, 7.636], [2.1, 6.208, 7.185], [9.219, 7.242, 6.019], [4.06, 9.236, 6.346], [2.875, 1.327, 7.39], [2.354, 2.165, 14.814], [3.12, 4.274, 8.61], [8.546, 5.795, 5.694], [7.92, 3.162, 11.719], [0.562, 0.878, 13.135], [1.636, 7.568, 6.412], [6.608, 8.904, 12.353], [5.764, 4.244, 8.586], [7.081, 6.003, 10.118], [5.161, 1.982, 11.699], [8.265, 1.59, 6.522], [4.063, 8.242, 9.323], [2.116, 8.507, 13.313], [4.599, 2.927, 10.504], [7.5, 10.104, 10.185], [0.289, 7.352, 5.486], [3.415, 0.221, 6.347], [8.353, 4.966, 15.068], [2.67, 8.633, 10.05], [9.588, 9.929, 8.35], [0.407, 4.059, 14.325], [5.172, 0.43, 11.18], [0.872, 9.009, 14.298], [7.849, 1.303, 8.1], [10.303, 8.498, 8.4], [2.657, 5.803, 8.66], [1.606, 6.148, 9.849], [7.112, 9.356, 7.718], [8.732, 4.411, 6.513], [4.313, 8.902, 7.897], [8.168, 8.371, 5.485], [0.89, 1.626, 9.557], [1.447, 7.617, 12.116], [0.038, 8.164, 9.958], [4.19, 2.051, 8.036], [7.878, 3.098, 6.02], [4.681, 9.607, 16.787], [3.387, 4.41, 14.73], [1.385, 5.534, 18.868], [10.199, 1.299, 16.493], [1.044, 3.84, 22.453], [4.567, 0.415, 18.693], [4.545, 3.841, 22.453], [1.045, 9.09, 22.454], [9.797, 1.431, 20.444], [4.706, 8.11, 18.251], [3.5, 2.514, 17.173], [8.045, 9.089, 22.453], [6.575, 1.219, 18.239], [2.558, 4.205, 18.074], [6.444, 6.884, 18.322], [4.546, 9.089, 22.453], [2.843, 7.219, 18.527], [6.296, 9.406, 20.634], [6.294, 1.433, 20.444], [9.796, 9.406, 20.633], [0.758, 0.16, 18.811], [7.626, 5.275, 18.718], [4.555, 2.564, 15.239], [2.795, 7.939, 22.024], [4.542, 6.649, 22.391], [7.807, 4.537, 12.564], [9.796, 2.69, 22.026], [6.112, 3.814, 14.635], [4.546, 5.274, 20.923], [8.048, 3.84, 22.454], [8.048, 6.648, 22.394], [4.547, 1.399, 22.4], [9.711, 9.022, 18.298], [2.795, 4.158, 20.635], [10.037, 9.099, 16.361], [10.46, 6.311, 15.706], [9.796, 4.154, 20.631], [6.296, 2.689, 22.027], [9.796, 7.938, 22.025], [8.04, 7.989, 18.241], [1.046, 6.648, 22.398], [4.547, 0.027, 20.928], [2.79, 6.685, 20.44], [2.866, 6.6, 16.683], [1.046, 1.399, 22.399], [6.132, 5.81, 16.648], [10.141, 0.107, 14.928], [1.194, 7.758, 15.962], [2.797, 1.437, 20.445], [7.745, 3.439, 10.174], [7.437, 4.175, 17.048], [2.796, 2.691, 22.028], [8.007, 2.669, 18.412], [1.05, 8.03, 18.09], [2.6, 1.022, 18.21], [6.297, 4.157, 20.635], [6.296, 6.682, 20.442], [9.915, 1.994, 18.291], [4.208, 5.407, 18.791], [6.033, 2.647, 16.895], [8.424, 0.187, 18.766], [8.047, 0.024, 20.926], [1.045, 5.276, 20.924], [8.36, 0.034, 14.359], [6.709, 2.186, 12.174], [8.046, 1.398, 22.396], [1.047, 0.026, 20.927], [4.82, 0.604, 15.171], [8.048, 5.273, 20.924], [9.799, 6.682, 20.442], [6.296, 7.939, 22.023], [2.797, 9.41, 20.636], [6.543, -0.183, 16.886], [6.618, 6.911, 11.716], [2.628, 1.024, 13.224], [1.48, 4.244, 16.431], [4.512, 6.34, 15.12], [2.701, 9.975, 16.909], [6.413, 9.865, 14.314], [5.293, 8.363, 15.383], [1.319, 2.681, 18.633]]}, "notes_on_the_results": {"known_limit": "Where our DFT code holds a lanthanide's 4f shell in the core, it uses pslibrary's PAW files with an added f projector. That projector was set by agreement with VASP, so a repeat in VASP isn't wholly independent. "}, "run_times": ["melt and quench of 2 cells with the learned potential PET-MAD, 64 runs (153 atoms): 1,889 to 3,567 s each on 4 vCPUs (AMD EPYC, Intel Xeon).", "r²SCAN relaxation in our DFT code, 128 runs (153 atoms): 100 to 646 s each on 16 vCPUs (AMD EPYC, Intel Xeon).", "HSE06 single point in our DFT code, 4 runs (153 atoms): 414 to 759 s each on 16 vCPUs (AMD EPYC)."]}